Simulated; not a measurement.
{"formula": "Pt3As2", "space_group": "C2/c", "property": "orbital make-up of the electronic states", "method": {"name": "r²SCAN, with Löwdin's projections of the states", "program": "our DFT code", "known_error": "In our tests on 61 crystals, our DFT code and VASP agreed within 0.05 eV on a centre and 1 point on a share nine times in ten, but another choice of orbitals often changes a share by 10 to 60% of itself, and typically moves a centre by 0.1 eV, or by 0.3 for an early metal's d and 0.7 for a metal's p."}, "notes": ["Our DFT code projects the states on free atoms' orbitals, made orthogonal by Löwdin's method, and our own script averages over energy, so counts and shares are approximate.", "A shell's centre is the mean energy of the middle 80% of its filled states, over all its element's atoms, and its marks are the means around their 10% and 90% points. Its count includes its share of the bonds, so a formally empty shell has one too.", "Energies are from the Fermi level, and states are counted down to −12 eV, or −17 for As 4s and As 4p. A shell may have gaps between its marks, so its centre is a mean and needn't be a level. Weight in a distant band can pull a mark far out, and the centre too.", "Densities of states are of both spins, and are converged to about 5%, except beside narrow peaks and in dips. Those at the Fermi level are averaged over about 0.1 eV, so beside a steep edge they take in its tail.", "The rest of the states lies in shells that aren't named, such as most elements' outer s, or in no orbital, as between the atoms. Most metals' empty p shells aren't projected on, so their neighbours' counts and shares take in part of that weight.", "These states are calculated without spin–orbit coupling, which would split Pt 5d."], "values": {"filled_shells": {"Pt 5d": {"electrons_per_atom": 8.8, "centre_eV": -3.65, "lower_mark_eV": -6.0, "upper_mark_eV": -1.6}, "As 4s": {"electrons_per_atom": 1.7, "centre_eV": -11.59, "lower_mark_eV": -13.3, "upper_mark_eV": -3.3}, "As 4p": {"electrons_per_atom": 3.3, "centre_eV": -4.64, "lower_mark_eV": -7.3, "upper_mark_eV": -0.9}}, "states_at_the_fermi_level_per_eV_per_atom": 0.32, "mean_states_per_eV_per_atom_in_ranges_from_the_fermi_level": {"−1.5 to 0 eV": 0.54, "−0.3 to 0 eV": 0.34, "0 to 0.3 eV": 0.34, "0 to 1.5 eV": 0.38}, "shares_at_the_fermi_level_percent": {"Pt 5d": 44, "As 4p": 39, "As 4s": 6, "the rest": 11}, "states_at_the_fermi_level_per_eV_per_atom_of_its_element": {"Pt 5d": 0.24, "As 4s": 0.047, "As 4p": 0.31}}, "structure": {"cell": {"a": 11.379, "b": 6.243, "c": 5.177, "beta": 111.33}, "sites": [["Pt", "4e", 0, 0.0771, 0.25], ["Pt", "8f", 0.1206, 0.4148, 0.0967], ["As", "8f", 0.155, 0.2052, 0.7095]], "relaxed_in": "r²SCAN", "starting_structure": "a calculated one from the Alexandria database"}, "ground_state": {"method": "r²SCAN", "program": "our DFT code", "energy_above_hull_meV_per_atom": 46, "magnetic_order": "none"}, "notes_on_the_results": {"notes": ["Within 1.5 eV of the Fermi level the density of states, per eV and atom and averaged over about 0.1 eV, is highest (0.86) at −1.40 eV. Within 1.5 eV of the Fermi level it is lowest (0.32) at −0.05 eV."]}, "run_times": {"this_property": ["Our DFT code, r²SCAN single point with density of states (10 atoms, 392 k-points, 2,366-point k-mesh for the density of states): 66 s on 16 vCPUs (Intel Xeon)."]}}